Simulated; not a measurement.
{"formula": "Ca2Zn2Ga", "space_group": "C2/c", "property": "orbital make-up of the electronic states", "method": {"name": "r²SCAN, with Löwdin's projections of the states", "program": "our DFT code", "known_error": "In our tests on 61 crystals, our DFT code and VASP agreed within 0.05 eV on a centre and 1 point on a share nine times in ten, but another choice of orbitals often changes a share by 10 to 60% of itself, and typically moves a centre by 0.1 eV, or by 0.3 for an early metal's d and 0.7 for a metal's p."}, "notes": ["Our DFT code projects the states on free atoms' orbitals, made orthogonal by Löwdin's method, and our own script averages over energy, so counts and shares are approximate.", "A shell's centre is the mean energy of the middle 80% of its filled states, over all its element's atoms, and its marks are the means around their 10% and 90% points. Its count includes its share of the bonds, so a formally empty shell has one too.", "In our tests against measurement (in arXiv:1505.05245 and arXiv:2007.11150), r²SCAN put the d states of Zn and Cd 1.6 to 3.2 eV too high.", "Energies are from the Fermi level, and states are counted down to −17 eV. A shell may have gaps between its marks, so its centre is a mean and needn't be a level. Weight in a distant band can pull a mark far out, and the centre too.", "Densities of states are of both spins, and are converged to about 5%, except beside narrow peaks and in dips. Those at the Fermi level are averaged over about 0.1 eV, so beside a steep edge they take in its tail.", "The rest of the states lies in shells that aren't named, such as most elements' outer s, or in no orbital, as between the atoms. Most metals' empty p shells aren't projected on, so their neighbours' counts and shares take in part of that weight.", "The empty d shell of Ca is projected on for the shares, and not for the counts.", "The d shell of Ca is wide enough to take in part of the neighbours' states, so its weight at the Fermi level can be too high."], "values": {"filled_shells": {"Zn 3d": {"electrons_per_atom": 10.0, "centre_eV": -7.44, "lower_mark_eV": -7.8, "upper_mark_eV": -7.2}, "Ga 4s": {"electrons_per_atom": 1.6, "centre_eV": -6.18, "lower_mark_eV": -8.3, "upper_mark_eV": -2.5}, "Ga 4p": {"electrons_per_atom": 3.7, "centre_eV": -2.02, "lower_mark_eV": -5.3, "upper_mark_eV": -0.5}}, "states_at_the_fermi_level_per_eV_per_atom": 0.34, "mean_states_per_eV_per_atom_in_ranges_from_the_fermi_level": {"−1.5 to 0 eV": 0.49, "−0.3 to 0 eV": 0.55, "0 to 0.3 eV": 0.32, "0 to 1.5 eV": 0.54}, "shares_at_the_fermi_level_percent": {"Ca 3d": 42, "Ga 4p": 21, "Ga 4s": 1, "Zn 3d": 1, "the rest": 35}, "states_at_the_fermi_level_per_eV_per_atom_of_its_element": {"Ca 3d": 0.37, "Zn 3d": 0.006, "Ga 4s": 0.026, "Ga 4p": 0.36}}, "structure": {"cell": {"a": 9.676, "b": 5.836, "c": 8.059, "beta": 102.11}, "sites": [["Ca", "8f", 0.1493, 0.1339, 0.15], ["Zn", "8f", 0.1362, 0.3627, 0.5013], ["Ga", "4e", 0, 0.628, 0.25]], "relaxed_in": "r²SCAN", "starting_structure": "a calculated one from the Alexandria database"}, "ground_state": {"method": "r²SCAN", "program": "our DFT code", "energy_above_hull_meV_per_atom": 29, "magnetic_order": "none"}, "notes_on_the_results": {"notes": ["Within 1.5 eV of the Fermi level the density of states, per eV and atom and averaged over about 0.1 eV, is highest (0.88) at +1.05 eV. Within 1.5 eV of the Fermi level it is lowest (0.31) at +0.10 eV.", "The remaining notes are on the crystal's structure and ground state.", "Another structure of this formula, one from Alexandria in space group C2/m, lies 6 meV per atom below the crystal."]}, "run_times": {"this_property": ["Our DFT code, r²SCAN single point with density of states, 2 runs (10 atoms, 245 k-points, 1,521-point k-mesh for the density of states): 37 to 47 s each on 16 vCPUs (AMD EPYC).", "Of these, the runs added for the analysis of the shells (methods run: r²SCAN) used 13 vCPU-minutes.", "Of these, the runs added for the analysis of the Fermi level (methods run: r²SCAN) used 9.9 vCPU-minutes.", "A calculation may also rest on runs that weren't added for it."]}}